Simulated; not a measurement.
{"material": "amorphous B₀.₆Hf₀.₄O₁.₀₃N₀.₄₄ on 4H-SiC", "family": "amorphous insulators on GaN and silicon carbide", "design": {"channel": "4H-SiC", "host": "B", "guest": "Hf", "share": 0.4, "nitrogen": 0.3}, "what": "one cell of amorphous B₀.₆Hf₀.₄O₁.₀₃N₀.₄₄", "formula": "Hf20B30N22O52", "method": "Quenched from the melt with the learned potential PET-MAD, which also gave the vibrations, and relaxed with its cell in r²SCAN (our DFT code). The gap with vibrations is from one snapshot, so its difference from the gap at rest is noisy. A gap is at Γ. It passes over one filled level for every 20 anions, and up to as many empty ones that are spread over fewer than ten atoms. The optical permittivity is from r²SCAN in VASP.", "check_against_measurements": {"summary": "Barriers for holes were compared with 18 photoemission values from three groups, mostly of simple oxides on GaN. A change of insulator within one group's values was 0.63 eV off, against 1.03 eV for predicting no change, but among the metal oxides alone it was hardly better than predicting no change. Barriers for electrons failed the same check (1.6 eV off, no better than no change), and oxynitrides, the interface's own dipole and the other properties are unchecked.", "properties": {"barrier for holes": {"bar": "missed, with an error in a change of 0.63 eV, where 0.5 was allowed and predicting no change gives 1.03", "least_change_taken_as_resolved": "0.65 eV"}}, "failed": {"barrier for electrons": "an error in a change of 1.63 eV, against a bar of 0.50 and 1.60 for predicting no change"}}, "known_limit": "Against 12 measured cases on GaN and SiC, ten of this method's conduction edges were within about 0.8 eV, as often high as low. MgO's was about 3 eV too low, and that of an oxide of Al and Ti 1.5 eV too high. So a change in the barrier for electrons between insulators was no better than predicting none.", "caveats": ["By our own rule, a cell is partly crystallised if its cations' strongest Bragg peak is over half a perfect crystal's. Glassy ones have 0.15 to 0.4 of it, and some lie between.", "The hybrid's gaps of these glasses can miss those of real films by about 2 eV either way. Silica's is 9.9 eV against a measured 8.9 (Afanas'ev and Stesmans, 2000), and MgO's barriers on GaN are 2.3 eV for holes and 0.1 for electrons, against a measured 1.2 and 2.8 (Supardan and colleagues, 2019)."], "quench_ps": 13.8, "partly_crystallised": false, "density_g_cm3": 5.019, "optical_permittivity_zz": 3.412, "gap_ev": {"r2scan": 4.055, "hse06": 4.944, "dielectric_dependent_pbe0": 6.068, "dielectric_dependent_pbe0_with_vibrations": 5.844}, "cations": {"B": {"anions_around": 3.0, "median_bond_angstrom": 1.416}, "Hf": {"anions_around": 5.8, "median_bond_angstrom": 2.123}}, "largest_force_left_ev_angstrom": 0.051, "structure_from_learned_potential": {"lattice_angstrom": [[11.857, 0.0, 0.0], [0.0, 11.857, 0.0], [0.0, 0.0, 11.857]], "sites_fractional": [["O", 0.8204, 0.2872, 0.3878], ["Hf", 0.0694, 0.3694, 0.7015], ["N", 0.1565, 0.9967, 0.1148], ["Hf", 0.0127, 0.0918, 0.1062], ["Hf", 0.3371, 0.5046, 0.7617], ["B", 0.8031, 0.7176, 0.5411], ["B", 0.0166, 0.3408, 0.0831], ["O", 0.7343, 0.132, 0.5412], ["O", 0.8252, 0.1346, 0.7519], ["O", 0.5523, 0.9924, 0.6183], ["B", 0.2523, 0.205, 0.6663], ["B", 0.7464, 0.2512, 0.3073], ["Hf", 0.6749, 0.2983, 0.522], ["Hf", 0.5245, 0.5997, 0.5512], ["O", 0.6207, 0.2617, 0.6772], ["O", 0.1775, 0.4709, 0.7693], ["B", 0.7026, 0.711, 0.1904], ["O", 0.7562, 0.5172, 0.99], ["B", 0.0941, 0.7258, 0.2358], ["O", 0.0277, 0.677, 0.6668], ["O", 0.7159, 0.7871, 0.5174], ["B", 0.619, 0.8947, 0.8816], ["B", 0.7131, 0.0796, 0.4288], ["Hf", 0.1048, 0.9337, 0.3009], ["B", 0.3658, 0.598, 0.0015], ["B", 0.3903, 0.1962, 0.5237], ["B", 0.2006, 0.2752, 0.4856], ["Hf", 0.5559, 0.2756, 0.1518], ["O", 0.2514, 0.9839, 0.3684], ["O", 0.5693, 0.4376, 0.4726], ["O", 0.0399, 0.881, 0.6493], ["O", 0.3512, 0.1601, 0.6273], ["B", 0.2727, 0.1469, 0.8633], ["N", 0.3881, 0.9388, 0.1079], ["O", 0.9167, 0.4843, 0.2487], ["O", 0.2166, 0.218, 0.234], ["O", 0.9085, 0.3589, 0.0538], ["B", 0.414, 0.3851, 0.0386], ["N", 0.3419, 0.4353, 0.3154], ["N", 0.5004, 0.1573, 0.4859], ["N", 0.282, 0.8529, 0.9007], ["O", 0.906, 0.1074, 0.9802], ["B", 0.3611, 0.9993, 0.3753], ["B", 0.7454, 0.4758, 0.886], ["Hf", 0.2381, 0.8413, 0.0663], ["B", 0.3734, 0.3248, 0.3611], ["N", 0.3484, 0.4859, 0.0532], ["Hf", 0.507, 0.8166, 0.0439], ["O", 0.6118, 0.4474, 0.19], ["O", 0.1972, 0.7832, 0.2293], ["O", 0.4977, 0.7681, 0.5285], ["N", 0.1803, 0.2762, 0.6057], ["O", 0.5482, 0.6383, 0.3712], ["O", 0.3727, 0.6983, 0.0636], ["O", 0.9921, 0.303, 0.8264], ["B", 0.4447, 0.9489, 0.212], ["O", 0.4278, 0.9664, 0.4616], ["Hf", 0.5668, 0.3016, 0.8365], ["B", 0.2898, 0.829, 0.7817], ["Hf", 0.5977, 0.817, 0.3951], ["O", 0.4207, 0.3648, 0.7845], ["N", 0.3804, 0.2885, 0.1084], ["O", 0.9505, 0.4982, 0.6424], ["O", 0.517, 0.8686, 0.2467], ["O", 0.118, 0.7512, 0.9754], ["O", 0.879, 0.6841, 0.4603], ["B", 0.7221, 0.6197, 0.7124], ["O", 0.2162, 0.1782, 0.775], ["O", 0.5571, 0.7943, 0.8754], ["O", 0.7779, 0.6213, 0.187], ["N", 0.3243, 0.1218, 0.9537], ["O", 0.9444, 0.3173, 0.5748], ["O", 0.7274, 0.7773, 0.2831], ["Hf", 0.9535, 0.1729, 0.4498], ["O", 0.0797, 0.425, 0.1468], ["N", 0.177, 0.7761, 0.761], ["N", 0.8242, 0.0507, 0.3768], ["B", 0.5249, 0.0274, 0.5051], ["B", 0.5981, 0.0752, 0.9773], ["O", 0.0003, 0.0599, 0.5615], ["N", 0.4832, 0.2866, 0.3179], ["B", 0.0289, 0.9476, 0.5545], ["O", 0.7302, 0.3571, 0.8749], ["O", 0.0756, 0.2464, 0.0647], ["N", 0.3212, 0.2678, 0.4538], ["O", 0.3806, 0.5548, 0.6109], ["Hf", 0.5114, 0.4838, 0.3182], ["B", 0.8824, 0.4133, 0.5884], ["B", 0.8472, 0.0174, 0.2735], ["O", 0.4157, 0.0465, 0.2756], ["Hf", 0.3048, 0.1015, 0.1169], ["B", 0.5406, 0.202, 0.3805], ["B", 0.1267, 0.1963, 0.3077], ["B", 0.0802, 0.78, 0.6875], ["N", 0.1101, 0.2589, 0.4091], ["N", 0.6571, 0.181, 0.3561], ["N", 0.0383, 0.1122, 0.2889], ["Hf", 0.9034, 0.6737, 0.2988], ["B", 0.1762, 0.7847, 0.8835], ["O", 0.6228, 0.7204, 0.1123], ["N", 0.6058, 0.9553, 0.9826], ["B", 0.9322, 0.6183, 0.6554], ["N", 0.073, 0.6084, 0.25], ["N", 0.9981, 0.8017, 0.2458], ["O", 0.7736, 0.4261, 0.5685], ["O", 0.0471, 0.9017, 0.4519], ["O", 0.6258, 0.9924, 0.4333], ["B", 0.026, 0.5084, 0.2161], ["Hf", 0.7842, 0.453, 0.1394], ["O", 0.7468, 0.5366, 0.791], ["O", 0.5773, 0.1325, 0.0778], ["O", 0.3774, 0.6049, 0.8875], ["Hf", 0.258, 0.3904, 0.1763], ["O", 0.6672, 0.9238, 0.7797], ["O", 0.7426, 0.2852, 0.1976], ["Hf", 0.6734, 0.0883, 0.7116], ["Hf", 0.8593, 0.2258, 0.8812], ["Hf", 0.5429, 0.8221, 0.6878], ["O", 0.5244, 0.3697, 0.9957], ["N", 0.6085, 0.6515, 0.6872], ["O", 0.8767, 0.9966, 0.1735], ["O", 0.3818, 0.8336, 0.7161], ["N", 0.8189, 0.6635, 0.651], ["N", 0.6089, 0.141, 0.8725]]}, "structure_after_r2scan": {"lattice_angstrom": [[11.948, 0.113, 0.195], [0.113, 11.324, 0.214], [0.195, 0.214, 12.319]], "sites_fractional": [["O", 0.8198, 0.2936, 0.3897], ["Hf", 0.0672, 0.3562, 0.6949], ["N", 0.1557, 0.0008, 0.1144], ["Hf", 0.0063, 0.0898, 0.1062], ["Hf", 0.3318, 0.5113, 0.757], ["B", 0.7977, 0.6789, 0.5234], ["B", 0.0174, 0.3453, 0.0869], ["O", 0.7371, 0.1245, 0.546], ["O", 0.8271, 0.1122, 0.7481], ["O", 0.5478, 0.9903, 0.6201], ["B", 0.2534, 0.2009, 0.6592], ["B", 0.7481, 0.2546, 0.3139], ["Hf", 0.6752, 0.2967, 0.5223], ["Hf", 0.5447, 0.6005, 0.5551], ["O", 0.6186, 0.2622, 0.6775], ["O", 0.1781, 0.459, 0.7495], ["B", 0.7101, 0.7228, 0.1876], ["O", 0.7418, 0.5051, 0.9947], ["B", 0.0997, 0.7269, 0.2395], ["O", 0.0144, 0.6734, 0.6954], ["O", 0.6939, 0.6925, 0.4805], ["B", 0.6084, 0.8926, 0.8836], ["B", 0.72, 0.0732, 0.437], ["Hf", 0.1146, 0.9358, 0.3075], ["B", 0.3596, 0.6017, 0.9911], ["B", 0.3924, 0.1922, 0.5207], ["B", 0.1998, 0.2645, 0.4788], ["Hf", 0.5594, 0.2833, 0.1483], ["O", 0.2608, 0.9826, 0.369], ["O", 0.5754, 0.4373, 0.4649], ["O", 0.055, 0.8754, 0.6479], ["O", 0.3556, 0.1584, 0.6244], ["B", 0.2704, 0.1627, 0.8597], ["N", 0.3862, 0.9454, 0.1084], ["O", 0.9145, 0.4844, 0.2521], ["O", 0.2131, 0.2236, 0.2294], ["O", 0.9111, 0.3714, 0.0628], ["B", 0.4128, 0.3841, 0.0359], ["N", 0.3405, 0.4347, 0.3113], ["N", 0.5053, 0.1569, 0.4862], ["N", 0.2615, 0.8667, 0.9017], ["O", 0.9075, 0.107, 0.9787], ["B", 0.3693, 0.002, 0.3712], ["B", 0.7482, 0.4932, 0.8867], ["Hf", 0.235, 0.843, 0.0644], ["B", 0.3747, 0.3177, 0.3549], ["N", 0.3433, 0.4872, 0.0462], ["Hf", 0.5085, 0.8192, 0.0521], ["O", 0.6074, 0.4601, 0.1917], ["O", 0.2039, 0.78, 0.2288], ["O", 0.507, 0.7751, 0.5424], ["N", 0.1759, 0.2608, 0.5944], ["O", 0.5141, 0.6488, 0.3718], ["O", 0.3738, 0.7026, 0.0524], ["O", 0.9757, 0.2948, 0.8142], ["B", 0.4397, 0.9529, 0.209], ["O", 0.4397, 0.9614, 0.4508], ["Hf", 0.5737, 0.3155, 0.8335], ["B", 0.2737, 0.8328, 0.7907], ["Hf", 0.5844, 0.8114, 0.3898], ["O", 0.4233, 0.3716, 0.7898], ["N", 0.3853, 0.288, 0.1141], ["O", 0.9489, 0.4946, 0.6408], ["O", 0.5101, 0.8658, 0.2446], ["O", 0.1201, 0.7383, 0.9904], ["O", 0.8902, 0.6725, 0.4556], ["B", 0.7249, 0.632, 0.7175], ["O", 0.219, 0.1862, 0.7692], ["O", 0.5399, 0.7946, 0.8862], ["O", 0.7979, 0.6415, 0.1717], ["N", 0.3159, 0.1439, 0.9509], ["O", 0.9455, 0.3122, 0.5693], ["O", 0.7235, 0.7839, 0.2808], ["Hf", 0.9549, 0.1734, 0.4481], ["O", 0.0794, 0.425, 0.15], ["N", 0.1689, 0.7655, 0.778], ["N", 0.8311, 0.0432, 0.3863], ["B", 0.5304, 0.0227, 0.5074], ["B", 0.6169, 0.0815, 0.9768], ["O", 0.0027, 0.0551, 0.5562], ["N", 0.4877, 0.2839, 0.3148], ["B", 0.0391, 0.9396, 0.5528], ["O", 0.7336, 0.378, 0.8497], ["O", 0.0743, 0.2459, 0.0628], ["N", 0.3209, 0.2566, 0.4468], ["O", 0.3964, 0.5592, 0.6155], ["Hf", 0.5058, 0.4882, 0.3201], ["B", 0.8818, 0.4105, 0.5892], ["B", 0.847, 0.022, 0.2821], ["O", 0.4167, 0.0532, 0.2709], ["Hf", 0.2987, 0.1122, 0.1092], ["B", 0.5468, 0.2001, 0.3813], ["B", 0.1251, 0.1981, 0.3038], ["B", 0.0787, 0.7731, 0.7034], ["N", 0.1118, 0.2553, 0.4047], ["N", 0.6641, 0.1786, 0.3661], ["N", 0.0377, 0.1127, 0.2865], ["Hf", 0.906, 0.6783, 0.2973], ["B", 0.1667, 0.7812, 0.8959], ["O", 0.6265, 0.7226, 0.1189], ["N", 0.6088, 0.9562, 0.9795], ["B", 0.9267, 0.618, 0.6598], ["N", 0.075, 0.6049, 0.2555], ["N", 0.0058, 0.8102, 0.2506], ["O", 0.7724, 0.4238, 0.5754], ["O", 0.0625, 0.8917, 0.4555], ["O", 0.6358, 0.9802, 0.4452], ["B", 0.0244, 0.5059, 0.2206], ["Hf", 0.7854, 0.463, 0.1412], ["O", 0.7654, 0.5849, 0.8154], ["O", 0.6033, 0.1415, 0.0733], ["O", 0.362, 0.6113, 0.8814], ["Hf", 0.2594, 0.3993, 0.1788], ["O", 0.6534, 0.9178, 0.7807], ["O", 0.7418, 0.2919, 0.2082], ["Hf", 0.6741, 0.0849, 0.7097], ["Hf", 0.8439, 0.2103, 0.8701], ["Hf", 0.5257, 0.8208, 0.6993], ["O", 0.5237, 0.3711, 0.9923], ["N", 0.6085, 0.6477, 0.698], ["O", 0.8624, 0.0128, 0.1807], ["O", 0.365, 0.8366, 0.7237], ["N", 0.8144, 0.6622, 0.6384], ["N", 0.6351, 0.1517, 0.8741]]}, "run_times": ["r²SCAN and HSE06 on the channel's crystal in our DFT code (8 atoms): 8 s on 16 vCPUs (Intel Xeon).", "melt, quench and vibrations of the glass with PET-MAD, 6 runs (124 atoms): 1,481 to 2,968 s each on 4 vCPUs (AMD EPYC, Intel Xeon).", "r²SCAN relaxation of the glass in our DFT code, 6 runs (124 atoms): 357 to 1,011 s each on 16 vCPUs (Intel Xeon).", "levels of the glass in our DFT code, once with HSE06 and twice with dielectric-dependent PBE0, 6 runs (124 atoms): 617 to 1,499 s each on 16 vCPUs (Intel Xeon).", "melt and quench of the insulator on the channel with PET-MAD, 10 runs (290 atoms): 651 to 3,764 s each on 16 vCPUs (AMD EPYC, Intel Xeon).", "r²SCAN relaxation of the stack in our DFT code, 10 runs (386 atoms): 271 to 754 s each on 16 vCPUs (Intel Xeon)."]}